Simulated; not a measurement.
{"formula": "Tb4Bi3", "space_group": "I-43d", "property": "surface energy and work function", "of": {"face": "(1 1 0)", "termination": "half a plane of Tb, with Bi at 0.83 Å beneath it as cut"}, "method": {"name": "r²SCAN+rVV10 on a slab", "program": "our DFT code", "known_error": "In our r²SCAN tests on four faces of Fe and Ni, work functions were 0.25 to 1.0 eV too low, and Fe's mean surface energy matched measurement; other magnets' are untested."}, "notes": ["The slab was started in the crystal's magnetic order, and no other was tried at the face.", "The surface stress is rough: in our test on one face of a metal, it went from 0.8 to 1.9 N/m with the mesh and the thickness.", "The moments are sizes, for each element's outermost atoms, however deep those lie. Each is within a sphere whose radius is about 0.4 of its atom's shortest bond, so a change in that bond at the face changes the value by that alone.", "The cut leaves half of one plane on each side, and a face that ends in a whole plane can have very different values.", "The cut breaks 19.4 Tb–Bi (3.14 to 3.34 Å) and 3.2 Tb–Tb (3.58 Å) bonds per nm², for the two new faces together.", "The slab is bare and stoichiometric. A learned potential (PET-OMat) chose its cut and starting positions, from which r²SCAN+rVV10 relaxed it. A reconstruction may have been missed, and no other thickness was tried.", "The values leave out spin–orbit coupling.", "The remaining notes are on the crystal's structure and ground state.", "Tb is calculated as trivalent, with its 4f electrons held in the core, so their moment and levels are left out. Its PAW file is pslibrary's, regenerated with an added f projector that was set by agreement with VASP.", "The ground state's values with spin–orbit coupling are our DFT code's without it, plus the changes that VASP finds in r²SCAN, since our DFT code can't add it with our PAW files that hold 4f electrons in the core."], "caution": "The crystal's structure or ground state is in some doubt; see the notes after the results.", "structure": {"cell": {"a": 9.352}, "sites": [["Tb", "16c", 0.0731, 0.0731, 0.0731], ["Bi", "12a", 0.375, 0, 0.25]], "relaxed_in": "r²SCAN+rVV10", "starting_structure": "a calculated one from the Materials Project", "slab": {"atoms": 56, "thickness_A": 13.2, "surface_cell": {"a": 8.1, "b": 15.51, "gamma": 100.0}}}, "values": {"surface_energy_J_per_m2": 1.12, "work_function_eV": 3.12, "tensile_surface_stress_averaged_over_directions_N_per_m": 0.4, "outer_atoms_move_out_from_slab_middle_A": {"Tb": -0.38}, "moment_within_spheres_of_topmost_atoms_μB": {"Tb": 0.33}, "their_moment_within_spheres_in_the_crystal_μB": {"Tb": 0.31}}, "ground_state": {"method": "r²SCAN+rVV10", "program": "our DFT code", "energy_above_hull_meV_per_atom": 43, "magnetic_order_without_4f_moments": "ferromagnetic"}, "notes_on_the_results": {"notes": ["Another cut of this face gives 1.09 J/m², as the mean of its two sides.", "The remaining notes are on the crystal's structure and ground state.", "DFT often gives a metal weak moments, outside its 4f shells, that the real one lacks, so this one's may not be real. In the real crystal, ordered 4f spins can induce such weak moments, and set their order."]}, "run_times": {"this_property": ["The learned potential PET-OMat, first guess at the structure, which DFT may not use (14 atoms): 11 s on 4 vCPUs (AMD EPYC).", "The learned potential PET-OMat, screening and relaxations of candidate slabs, 5 runs: from 50 s (at most 96 atoms, 1 face) to 2.2 min (at most 96 atoms, 7 faces) on 16 vCPUs (AMD EPYC), summing to 6.6 min.", "Our DFT code, r²SCAN+rVV10 relaxation in a fixed cell, 6 runs (spin-polarised, cell with vacuum, 5 steps): from 3.2 min (42 atoms, 16 k-points) to 12 min (56 atoms, 15 k-points) on 16 vCPUs (AMD EPYC), summing to 38 min.", "Our DFT code, r²SCAN+rVV10 relaxation in a fixed cell, 2 runs (84 atoms, spin-polarised, cell with vacuum): 22 min (9 k-points, 5 steps) and 26 min (8 k-points, 8 steps) on 32 vCPUs.", "Our DFT code, r²SCAN+rVV10 single point, 11 runs (spin-polarised): from 3.1 min (14 atoms, 490 k-points) to 27 min (56 atoms, 28 k-points, cell with vacuum) on 16 vCPUs (AMD EPYC), summing to 1.8 h.", "Our DFT code, r²SCAN+rVV10 single point, 3 runs (spin-polarised): from 6.3 min (28 atoms, 340 k-points) to 42 min (84 atoms, 20 k-points, cell with vacuum) on 32 vCPUs, summing to 66 min.", "Together these used 102 vCPU-hours.", "These runs were for 8 cuts of its faces together."]}}